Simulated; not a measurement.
{"series": "Scattering at Rh(100), with an ordered layer", "what_changes": "the layer", "about": "These values are gathered from the members' own records, and the series may have further members that aren't given here. A pair of members is compared in the methods that have both. The methods disagree on it if two put it in opposite orders, each by more than any stated margin, and it's otherwise too close to tell if one is within that margin. Signs are counted likewise. A percentage is null where the mean size is within the margin. Agreement between methods doesn't show that they're right.", "quantities": [{"quantity": "drift_lost", "methods_and_checks": [{"for": ["flat and bare"], "about": "Plane-wave PAW DFT in the DFT code gave the probabilities with which the face reflects each Bloch state at the Fermi level of a half-infinite crystal into each other one. Boltzmann's equation then gave what that costs a current along the face, with the crystal's own band velocities and one mean free path for all states. Nothing is fitted. Each face is flat, and was relaxed in r²SCAN in its smallest repeat. All methods share those structures. Faces and their endings were chosen by their geometry, and not by their energies. drift_lost is 0 for a face that keeps every electron's velocity along it, and 1 for a diffuse one, and it passes 1 where electrons are turned back. One minus it is the specularity that gives a thick film the same resistivity under Fuchs' boundary condition on this crystal's own Fermi surface. That isn't the one that the free-electron formula would fit, nor the share that keeps its wavevector. The added resistivity times the thickness is for one such face on a film that is much thicker than the mean free path, and doesn't depend on that path. Both are means over the current's directions in the face, unless one is named. A point defect's cross-section is the rise in drift_lost over the flat bare face's, times the area for each defect. The atoms are frozen. Left out are roughness on scales beyond the cell, any conduction by surface states or by a covering layer itself, collisions while an electron lingers at the face, and a thin film's own quantised bands. This method missed its lab check. The main method differed from 14 measured rises in resistivity of thin single-crystal films, of 6 elemental metals, by a factor of 1.8 on average (all too low), with a guessed roughness or cover and the other face diffuse. In the one magnet it was over fourfold too low. It differed from 12 measured effects of covering or roughening a face by a factor of 2.0 on average, and on differences between one metal's covers did hardly better than predicting none. Nearly all of those measurements are from one laboratory. No compound has a firm check. Earlier calculations of scattering at faces missed too. For adsorbates in eight small cells, a cutoff of 570 eV, a thicker slab and a denser self-consistent mesh each moved drift_lost by at most 1.5%, four times the summed k-points by at most 3% (but one bare face's by 7%), and a deeper and finer relaxation by at most 6%. Cells 1.5 times as wide moved it by at most 3% for four rough faces and by +13% for an oxidised one, and raised four lone adsorbates' cross-sections by 0 to 23%. A smearing of 0.2 eV can itself change a face's reflections. Quantum wave packets, in tight-binding models fitted to DFT, were run on wide unrelaxed films 4 to 10 nm thick, with a lifetime of 15 fs. Their rise over the bulk's resistivity was the following multiple of this model's for the same finite film: 1.07 to 1.4 for rough Cu(111) and Cu(100), 1.4 to 1.6 for rough Rh(111), 1.6 to 2.4 for rough Mo(100), 0.8 to 0.9 for flat Cu(111), 1.2 to 1.3 for flat Rh(111), and 1.6 to 1.9 for flat Mo(100). On flat Cu(100) they gave a rise of 2 to 4%, where this model gives under 0.5%."}, {"for": ["an ordered layer of H, with one on each of the face's smallest repeats", "an ordered layer of O, with one on each of the face's smallest repeats"], "about": "Plane-wave PAW DFT in the DFT code gave the probabilities with which the face reflects each Bloch state at the Fermi level of a half-infinite crystal into each other one. Boltzmann's equation then gave what that costs a current along the face, with the crystal's own band velocities and one mean free path for all states. Nothing is fitted. Structures were relaxed in r²SCAN (with rVV10 under a sheet), in cells about 1 nm wide, but for steps and ordered layers. A learned potential first relaxed any defects and roughness, and annealed or melted any cover that was laid at random, which may have ordered. All methods share those structures. Faces and their endings were chosen by their geometry, and not by their energies. drift_lost is 0 for a face that keeps every electron's velocity along it, and 1 for a diffuse one, and it passes 1 where electrons are turned back. One minus it is the specularity that gives a thick film the same resistivity under Fuchs' boundary condition on this crystal's own Fermi surface. That isn't the one that the free-electron formula would fit, nor the share that keeps its wavevector. The added resistivity times the thickness is for one such face on a film that is much thicker than the mean free path, and doesn't depend on that path. Both are means over the current's directions in the face, unless one is named. A point defect's cross-section is the rise in drift_lost over the flat bare face's, times the area for each defect. The atoms are frozen. Left out are roughness on scales beyond the cell, any conduction by surface states or by a covering layer itself, collisions while an electron lingers at the face, and a thin film's own quantised bands. This method missed its lab check. The main method differed from 14 measured rises in resistivity of thin single-crystal films, of 6 elemental metals, by a factor of 1.8 on average (all too low), with a guessed roughness or cover and the other face diffuse. In the one magnet it was over fourfold too low. It differed from 12 measured effects of covering or roughening a face by a factor of 2.0 on average, and on differences between one metal's covers did hardly better than predicting none. Nearly all of those measurements are from one laboratory. No compound has a firm check. Earlier calculations of scattering at faces missed too. For adsorbates in eight small cells, a cutoff of 570 eV, a thicker slab and a denser self-consistent mesh each moved drift_lost by at most 1.5%, four times the summed k-points by at most 3% (but one bare face's by 7%), and a deeper and finer relaxation by at most 6%. Cells 1.5 times as wide moved it by at most 3% for four rough faces and by +13% for an oxidised one, and raised four lone adsorbates' cross-sections by 0 to 23%. A smearing of 0.2 eV can itself change a face's reflections. Quantum wave packets, in tight-binding models fitted to DFT, were run on wide unrelaxed films 4 to 10 nm thick, with a lifetime of 15 fs. Their rise over the bulk's resistivity was the following multiple of this model's for the same finite film: 1.07 to 1.4 for rough Cu(111) and Cu(100), 1.4 to 1.6 for rough Rh(111), 1.6 to 2.4 for rough Mo(100), 0.8 to 0.9 for flat Cu(111), 1.2 to 1.3 for flat Rh(111), and 1.6 to 1.9 for flat Mo(100). On flat Cu(100) they gave a rise of 2 to 4%, where this model gives under 0.5%."}], "members": [{"member": "flat and bare", "r²SCAN": 0.425, "PBEsol": 0.399, "LAK": 0.456}, {"member": "an ordered layer of H, with one on each of the face's smallest repeats", "note": "It has one in each 7.2 Å². The layer's amount and order were imposed, and its stability wasn't tested. The layer was given the face's own period, so it can change no wavevector along it, as one with a moiré or with disorder could.", "r²SCAN": 0.316, "PBEsol": 0.3, "LAK": 0.353}, {"member": "an ordered layer of O, with one on each of the face's smallest repeats", "note": "It has one in each 7.2 Å². The layer's amount and order were imposed, and its stability wasn't tested. The layer was given the face's own period, so it can change no wavevector along it, as one with a moiré or with disorder could.", "r²SCAN": 0.372, "PBEsol": 0.339, "LAK": 0.414}], "agreement": {"margin": 0.02, "all methods": {"on_each_member's_sign": {"agree": 3, "disagree": 0}, "on_each_pair's_order": {"agree": 3, "disagree": 0}}, "PBEsol against r²SCAN": {"on_each_member's_sign": {"agree": 3, "disagree": 0}, "on_each_pair's_order": {"agree": 3, "disagree": 0}, "mean_difference": -0.025, "mean_absolute_difference_as_percent_of_the_mean_size": 6.7, "mean_absolute_difference_in_changes_between_members_as_percent_of_their_mean_size": 15.6}, "LAK against r²SCAN": {"on_each_member's_sign": {"agree": 3, "disagree": 0}, "on_each_pair's_order": {"agree": 3, "disagree": 0}, "mean_difference": 0.0367, "mean_absolute_difference_as_percent_of_the_mean_size": 9.9, "mean_absolute_difference_in_changes_between_members_as_percent_of_their_mean_size": 10.1}}}]}